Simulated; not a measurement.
{"formula": "Y2(CN2)3", "space_group": "R-3c", "property": "refractive index and optical absorption", "method": {"name": "r²SCAN by independent particles, moved to HSE06's gap, without excitons, local fields, phonons or spin–orbit coupling", "program": "dft", "known_error": "In our tests on 54 crystals with direct gaps over 1.2 eV, it missed the refractive index measured below the gap by 3% on average, while Abbe numbers were about a quarter too high, and absorption near the edge was often only half the measured."}, "notes": ["Local fields, which are strong in a molecule or a molecular ion, would lower the index most along its bonds, and can halve the birefringence.", "Coordinates of k are in the reciprocal axes of the conventional cell.", "The remaining notes are on the crystal's structure and ground state.", "The gap in r²SCAN is typically 20 to 30% too narrow, by our tests."], "structure": {"cell": {"a": 6.451, "c": 29.738}, "sites": [["Y", "12c", 0, 0, 0.1635], ["C", "18e", 0.2926, 0, 0.25], ["N", "36f", 0.0065, 0.4143, 0.9553]], "relaxed_in": "r²SCAN", "starting_structure": "a calculated one from the Materials Project"}, "values": {"refractive_index_at_long_wavelengths": 1.89, "electronic_permittivity": 3.55, "refractive_index_at_589_nm": 1.94, "refractive_index_at_589_nm_by_polarisation": {"across c": 1.71, "along c": 2.33}, "birefringence_at_long_wavelengths": 0.564, "birefringence_at_589_nm": 0.625, "abbe_number": 24, "onset_of_direct_absorption_at_1_per_μm_eV": 5.32, "onset_above_band_gap_eV": 0.09, "onset_of_direct_absorption_at_10_per_μm_eV": 5.32, "direct_absorption_at_589_nm_per_μm": 0, "efficiency_of_an_ideal_solar_cell_0.5_μm_thick_by_direct_absorption_percent": 0.0}, "ground_state": {"method": "r²SCAN", "program": "dft", "energy_above_hull_meV_per_atom": 7, "magnetic_order": "none"}, "notes_on_the_results": {"notes": ["Every transition is moved up by 0.83 eV, which makes the least direct gap 5.32 eV, as in HSE06. The band gap in HSE06 is 5.22 eV, and without phonons nothing is absorbed between the two.", "The transition across r²SCAN's least direct gap, at a point near k = (0.17, 0, 0.67), is allowed: its Kane energy 2|p|²/m is 2.74 eV, as a mean over polarisations (0.11 across c and 8.0 along c).", "Up to 12 eV, the mean ε₂, smoothed, has peaks of 8.1 at 5.6 eV and 3.3 at 8.1 eV.", "The onsets share the error of HSE06's gap. In our tests on crystals other than halides to which it gave 4 to 6 eV, HSE06 missed 14 measured band gaps by 0.4 eV on average, nearly always too narrow, and 28 edges of absorption by as much, either way.", "The remaining notes are on the crystal's structure and ground state.", "The crystal lies 7 meV per atom above another structure of this formula, one built by analogy with a form of Tm₂C₃N₆, in space group C2/m."]}, "run_times": {"this_property": ["HSE06 single point with band energies (22 atoms, 25 k-points, bands at 4 k-points): 20 s on 16 vCPUs (AMD EPYC).", "r²SCAN single point with independent-particle optics, 2 runs (22 atoms, 49 k-points): 12 s (1 k-point for the optics, 61 empty bands) and 3.3 min (93 empty bands) on 4 vCPUs (AMD EPYC).", "Together these used 19 vCPU-minutes."]}}